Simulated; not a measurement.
{"reaction": "BiBr3 + H2O → BiBr2(OH) + HBr", "what": "Exchange of Br in bismuth tribromide with H2O, in the gas", "ligands": {"OH": "hydroxo"}, "about": "Each species is calculated as one uncharged molecule in vacuum, in its lowest form found, whatever its form in a real solid, liquid or vapour. Molecules are chosen to fill series, and some have never been made.", "series": ["Exchange of Br in MBr3 with H2O, in the gas", "Exchange of X in BiX3 with H2O, in the gas"], "method": {"program": "The DFT code, in Gaussian basis sets, with all electrons and scalar relativity (X2C).", "structures": "Shapes, conformers and spins were searched with the learned potential OrbMol-v2. The lowest few of each spin were then relaxed in PBE0-D3(BJ), which also gave the harmonic vibrations. That used x2c-TZVPPall on C and H, and the energies' basis on other atoms.", "energies": "Single points on those structures, each with a search for lower electronic states, in x2c-TZVPPall (quadruple zeta from K on) with added diffuse functions, and with no counterpoise correction. Open shells are unrestricted, and so is a singlet where that lowers it. Each species has the spin that is lowest in ωB97M-V, which is the main method. ωB97M(2) is a double hybrid.", "CCSD(T)": "On restricted Hartree–Fock orbitals, in x2c-TZVPPall, plus MP2's change on going to x2c-QZVPPall with added diffuse functions. Hf to Hg instead have cc-pwCVTZ-PP and cc-pwCVQZ-PP, with core potentials. The valence is correlated, with any shells just under it, and the rest is frozen. It isn't extrapolated to a complete basis.", "thermal_terms": "An ideal gas at 1 bar, of rigid rotors with PBE0-D3(BJ)'s unscaled harmonic vibrations. The entropy of modes under about 100 cm⁻¹ is damped by Grimme's formula. Only one conformer counts, so entropies and free energies of floppy molecules are rough. All the methods share these terms, and the spin–orbit shift.", "charges_and_bond_orders": "Intrinsic charges and spin populations come from the DFT code's own form of intrinsic atomic orbitals, and bond orders are Wiberg–Mayer indices in similar orbitals.", "spin_orbit_coupling": "Its shift is that of self-consistent two-component PBE0, in a triple-zeta basis with spin–orbit core potentials on heavy atoms. A light degenerate radical has its first-order lowering instead, and a free F, Cl or Br atom has its hydride's shift plus that lowering (an atom's from the DFT code's built-in PBE atom)."}, "check_against_measurements": "This reaction counts as unchecked, as the check had too few cases like it. On 30 measured exchange enthalpies (nearly all the mean, per ligand, of replacing all of a centre's halides, methyls or hydrides with HF or water), ωB97M-V is off by a mean of 5 kJ/mol (11%), and passes the marks that were set beforehand.", "check_of_the_search": "Of 139 random reactions that were searched again, with 2.5 times the effort and other random starts, 0 of 263 species and 2 of 32 saddles came out over 4 kJ/mol lower. The largest fall in a barrier was 41 kJ/mol (13%). The reaction enthalpies moved by a mean of 0.1 kJ/mol (0.04%). That leaves out 1 whose repeat hadn't ended.", "products_less_reactants": {"enthalpy_at_298_K_kJ_per_mol": {"ωB97M-V": 75.7, "PBE0-D3(BJ)": 85.7, "r²SCAN-D4": 76.9, "ωB97M(2)": 76.0, "CCSD(T)": 78.1}, "agreement": "The 5 values agree on its sign. They span 10 kJ/mol, or 13% of ωB97M-V's.", "its_parts_kJ_per_mol": {"ωB97M-V electronic energy": 81.0, "spin–orbit shift": 4.5, "PBE0-D3(BJ) zero-point energy": -8.7, "heating to 298 K": -1.0}, "PBE0-D3(BJ)_entropy_at_298_K_J_per_mol_K": 12, "ωB97M-V_Gibbs_energy_at_1_bar_kJ_per_mol": {"298 K": 72, "500 K": 69, "700 K": 64}, "D3(BJ)_dispersion's_part_of_PBE0's_value_kJ_per_mol": 2.6}, "barrier": {"path": "One step, in the reactant's spin, in which one molecule of the co-reactant binds to the centre, and passes a hydrogen to the leaving ligand's donor atom. No other mechanism was searched, and one may be faster. Any complex of the two reactants isn't calculated here. Where a Lewis acid meets a base such as NH3 or H2O, the barrier from their complex can be higher by 100 kJ/mol or more.", "search": "It's the lowest found in 16 tries with the learned potential OrbMol-v2, refined in ωB97M-V. It was followed downhill to both sides in ωB97M-V too.", "check_against_measurements": "This kind of step is unchecked, as the check had no such case. A check on 9 measured activation energies (of β-hydride elimination from alkyls of B, Al and Ga, and of the decay of SiH4, Si2H6 and GeH4) missed its marks, as only 5 gave a saddle in PBE0. With ωB97M-V added for such saddles, 9 of the same cases give one, and ωB97M-V is off by a mean of 10 kJ/mol (6.3%), and most on Si2H6, whose saddle lies under its products. Its changes between like molecules are 83% off, and too few are clear for a verdict.", "notes": ["PBE0-D3(BJ) gave no saddle here that could be followed down to both sides, so for this barrier the structures and vibrations of the saddle and the reactants are ωB97M-V's.", "In enthalpy the saddle lies below the separate products, so parting those takes more than this barrier."], "from_the_separate_reactants_to_the_saddle_without_tunnelling": {"enthalpy_at_298_K_kJ_per_mol": {"ωB97M-V": 54.6, "PBE0-D3(BJ)": 52.1, "r²SCAN-D4": 41.4, "ωB97M(2)": 55.0, "CCSD(T)": 56.7}, "agreement": "The 5 values agree on its sign. They span 15 kJ/mol, or 28% of ωB97M-V's.", "its_parts_kJ_per_mol": {"ωB97M-V electronic energy": 61.5, "spin–orbit shift": 5.1, "ωB97M-V zero-point energy": -7.1, "heating to 298 K": -4.9}, "ωB97M-V_entropy_at_298_K_J_per_mol_K": -137, "ωB97M-V_Gibbs_energy_at_1_bar_kJ_per_mol": {"298 K": 96, "500 K": 125, "700 K": 153}, "D3(BJ)_dispersion's_part_of_PBE0's_value_kJ_per_mol": -6.8}, "saddle_in_ωB97M-V_with_PBE0's_charges_and_orders": {"imaginary_wavenumber_cm⁻¹": 453, "breaking": [{"bond": "O–H", "length_Å": 1.404, "order": 0.28}, {"bond": "Bi–Br", "length_Å": 3.306, "order": 0.14}], "forming": [{"bond": "Br–H", "length_Å": 1.561, "order": 0.66}, {"bond": "Bi–O", "length_Å": 2.117, "order": 0.61}], "moving_hydrogen's_intrinsic_charge_e": 0.23, "centre's_intrinsic_charge_e": 1.16, "atoms_Å": "Bi 0.000 0.000 0.000; Br 2.157 -0.315 1.343; Br 1.106 2.828 -1.308; Br -1.537 -1.309 1.610; O -0.498 1.855 0.892; H 0.275 2.610 -0.004; H -0.304 1.911 1.835"}}, "rates": {"method": "Transition-state theory for this one path, with no tunnelling or recrossing, for a free precursor molecule in 100 Pa of the co-reactant. It's capped where the step or its reverse would outrun the collisions of hard spheres 5 Å across. Where the two bind by over about 90 kJ/mol, most of the precursor can be held as their complex, and reacts more slowly than this. It's the forward rate alone, in the high-pressure limit, so a small molecule at a reactor's pressure can be far slower, and a surface far faster. The rates aren't checked against measurements, and an error of 10 kJ/mol changes one 8-fold at 300 °C. The methods share their entropies, whose error can be tenfold too, and isn't in the spread.", "200 °C": {"log10_of_the_rate_per_s": {"ωB97M-V": -3.3, "PBE0-D3(BJ)": -3.1, "r²SCAN-D4": -1.9, "ωB97M(2)": -3.4, "CCSD(T)": -3.6}, "spread_across_methods_in_powers_of_ten": 1.7, "in_ωB97M-V": {"set_by": "the saddle", "ΔH_kJ_per_mol": 55, "log10_of_the_prefactor_of_exp(−ΔH/RT)_per_s": 2.7}}, "300 °C": {"log10_of_the_rate_per_s": {"ωB97M-V": -2.2, "PBE0-D3(BJ)": -2.0, "r²SCAN-D4": -1.0, "ωB97M(2)": -2.3, "CCSD(T)": -2.4}, "spread_across_methods_in_powers_of_ten": 1.4, "in_ωB97M-V": {"set_by": "the saddle", "ΔH_kJ_per_mol": 56, "log10_of_the_prefactor_of_exp(−ΔH/RT)_per_s": 2.9}}, "400 °C": {"log10_of_the_rate_per_s": {"ωB97M-V": -1.4, "PBE0-D3(BJ)": -1.2, "r²SCAN-D4": -0.4, "ωB97M(2)": -1.5, "CCSD(T)": -1.6}, "spread_across_methods_in_powers_of_ten": 1.2, "in_ωB97M-V": {"set_by": "the saddle", "ΔH_kJ_per_mol": 57, "log10_of_the_prefactor_of_exp(−ΔH/RT)_per_s": 3.0}}}, "species": [{"species": "BiBr3", "name": "bismuth tribromide", "formula": "BiBr3", "spin": "singlet", "starts_relaxed": {"by the learned potential": 16, "by DFT, until clearly higher": 3}, "in_PBE0-D3(BJ)": {"bonds_to_the_centre": [{"ligand": "Br", "count": 3, "distances_Å": {"Bi–Br": 2.577}, "bond_order": 0.9, "relaxed_force_constant_N_per_m": 168, "ligand's_intrinsic_charge_e": -0.32}], "angles_degrees": {"Br–Bi–Br": [99]}, "centre's_charge_e": {"intrinsic": 0.95, "Bader": 1.35}, "dipole_moment_D": 3.21, "highest_filled_level_eV": -8.25, "orbital_gap_eV": 5.63, "zero_point_energy_kJ_per_mol": 5.3, "entropy_at_298_K_J_per_mol_K": 376, "strongest_harmonic_infrared_bands_[cm⁻¹,km/mol]": [[220, 74], [231, 7]], "atoms_Å": "Bi 0.000 0.000 0.000; Br 2.095 -1.353 -0.648; Br 1.102 2.309 0.314; Br -0.169 -0.700 2.474"}}, {"species": "H2O", "name": "water", "formula": "H2O", "smiles": "O", "spin": "singlet"}, {"species": "BiBr2(OH)", "name": "dibromo(hydroxo)bismuth", "formula": "HBiBr2O", "spin": "singlet", "starts_relaxed": {"by the learned potential": 24, "by DFT, until clearly higher": 3}, "in_PBE0-D3(BJ)": {"bonds_to_the_centre": [{"ligand": "Br", "count": 2, "distances_Å": {"Bi–Br": 2.586}, "bond_order": 0.88, "relaxed_force_constant_N_per_m": 165, "ligand's_intrinsic_charge_e": -0.35}, {"ligand": "OH", "count": 1, "distances_Å": {"Bi–O": 2.038}, "bond_order": 0.8, "relaxed_force_constant_N_per_m": 296, "ligand's_intrinsic_charge_e": -0.46}], "angles_degrees": {"Br–Bi–Br": [97], "Br–Bi–O": [98]}, "centre's_charge_e": {"intrinsic": 1.15, "Bader": 1.53}, "dipole_moment_D": 2.35, "highest_filled_level_eV": -8.27, "orbital_gap_eV": 6.08, "zero_point_energy_kJ_per_mol": 37.3, "entropy_at_298_K_J_per_mol_K": 378, "strongest_harmonic_infrared_bands_[cm⁻¹,km/mol]": [[204, 61], [218, 79], [579, 92], [842, 62], [3869, 79]], "atoms_Å": "Bi 0.000 0.000 0.000; Br 1.254 -1.819 1.345; Br 1.563 1.976 0.583; O -1.468 0.390 1.359; H -1.133 0.539 2.248"}}, {"species": "HBr", "name": "hydrogen bromide", "formula": "HBr", "smiles": "Br", "spin": "singlet"}], "run_times": ["search over shapes, conformers and spins, with the learned potential OrbMol-v2, 4 runs (2 to 5 atoms): 10 to 20 s each on 4 vCPUs (AMD EPYC).", "PBE0-D3(BJ) relaxations and vibrations, in the DFT code, 4 runs (2 to 5 atoms): 6 to 892 s each on 4 vCPUs (AMD EPYC).", "single points in four functionals, with PBE0's charges and bond orders, in the DFT code, 6 runs (2 to 5 atoms): 9 to 212 s each on 4 vCPUs (AMD EPYC).", "PBE0 single points without and with spin–orbit coupling, in the DFT code, 7 runs (2 to 7 atoms): 3 to 18 s each on 4 vCPUs (AMD EPYC).", "CCSD(T) in a triple-zeta basis, and MP2 in a quadruple-zeta one, in the DFT code, 4 runs (4 to 7 atoms): 28 to 100 s each on 16 vCPUs (AMD EPYC).", "CCSD(T) in a triple-zeta basis, and MP2 in a quadruple-zeta one, in the DFT code, 3 runs (2 to 3 atoms): 3 to 4 s each on 4 vCPUs (AMD EPYC).", "search for the saddle point, with the learned potential OrbMol-v2 (7 atoms): 121 s on 4 vCPUs (AMD EPYC).", "PBE0-D3(BJ) saddle search and vibrations, in the DFT code (7 atoms): 2,131 s on 8 vCPUs (AMD EPYC).", "ωB97M-V saddle search, relaxations and vibrations, in the DFT code (7 atoms): 1,405 s on 8 vCPUs (AMD EPYC).", "single points in four functionals, with PBE0's charges and bond orders, in the DFT code (7 atoms): 133 s on 8 vCPUs (Intel Xeon)."]}